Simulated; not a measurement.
{"title": "Co-reactant's ligand exchange, on hydroxylated monoclinic ZrO₂(001), with 7.5 bridging OH per nm²: first ZrCp(NMe₂)₃ binds at O–H and loses NMe₂ as HNMe₂; and in this step H₂O replaces the grafted group's NMe₂ with OH, releasing HNMe₂", "sort": "co-reactant's ligand exchange", "process": "Steps of this sort occur in a co-reactant's half-cycle of atomic layer deposition. These molecules and this surface are one of many combinations that were calculated for comparison, and need not be a working process.", "equation": "O–Zr(C₅H₅)(NMe₂)₂* + H₂O → O–Zr(C₅H₅)(NMe₂)(OH)* + HNMe₂", "notation": "A star marks what is bound to the surface. The atoms before a grafted atom count the surface's hydrogens that its ligands have taken, and it may be bonded to more. Cp is cyclopentadienyl and NMe₂ is dimethylamido.", "surface": "hydroxylated monoclinic ZrO₂(001), with 7.5 bridging OH per nm², carrying the product of O–H* + ZrCp(NMe₂)₃ → O–Zr(C₅H₅)(NMe₂)₂* + HNMe₂. Its Zr atom is bonded to two O and one OH of the face's own", "molecules": ["ZrCp(NMe₂)₃, (cyclopentadienyl)tris(dimethylamido)zirconium", "H₂O, water", "HNMe₂, dimethylamine"], "series": [{"series": "on several surfaces: first ZrCp(NMe₂)₃ binds at X–H and loses NMe₂ as HNMe₂; and in this step H₂O replaces the grafted group's NMe₂ with OH, releasing HNMe₂", "what_changes": "the surface", "here": "hydroxylated monoclinic ZrO₂(001), with 7.5 bridging OH per nm²"}, {"series": "on hydroxylated monoclinic ZrO₂(001), with 7.5 bridging OH per nm²: first M(C₅H₅)(NMe₂)₃ binds at O–H and loses NMe₂ as HNMe₂; and in this step H₂O replaces the grafted group's NMe₂ with OH, releasing HNMe₂", "what_changes": "the central atom M", "here": "Zr"}, {"series": "on hydroxylated monoclinic ZrO₂(001), with 7.5 bridging OH per nm²: first a precursor of Zr binds at O–H and loses NMe₂ as HNMe₂; and in this step H₂O replaces the grafted group's NMe₂ with OH, releasing HNMe₂", "what_changes": "the rest of the precursor", "here": "ZrCp(NMe₂)₃"}], "method": {"slab": "The slab was cut from the bulk crystal, with 4 trilayers, of which the lowest is held. Water was split on it, at places that were sought with the learned potential PET-MAD and ranked in r²SCAN+rVV10. Its back has the same ending, which is held too. The cell has r²SCAN+rVV10's own lattice constants. For this record DFT relaxed all but the 36 held atoms of the slab's 148 (Zr₃₃C₉H₃₂N₂O₇₂), in a periodic cell of 10.26 by 10.46 Å at 90° (1.07 nm²) that is 30 Å high. Any DFT that went into making the slab beforehand, as for its lattice constants, was done in our DFT code, another plane-wave PAW code.", "dft": "Plane-wave PAW DFT in VASP 6.6.1, with a cutoff of 500 eV, the Γ point alone, Gaussian smearing of 0.01 eV and a dipole correction. Each gas is one molecule in a box, at the same cutoff. The PAW datasets are VASP's C_GW_new, H_GW, N_GW_new, O_GW_new and Zr_sv_GW, whose projectors are applied in real space on slabs. Structures were converged on r²SCAN+rVV10's own forces, to 0.03 eV/Å unless a doubt says otherwise, by our optimiser, in which a learned potential only chooses the next point. Each energy is then a single point from a fresh start, with its total moment held at a whole number. Where a closed shell on a slab had orbitals that polarise easily, or a narrow gap, a start with opposed moments was tried too, and a triplet if that won, if the gap was narrow or, in r²SCAN+rVV10, if one atom had filled and empty levels close together. A molecule with a small gap was tried at other total moments. Other methods began from r²SCAN+rVV10's moments, and on a slab kept an open shell's total. The lowest state is given, and that search can miss a lower one. The values in HSE06-D3(BJ), rev-vdW-DF2 and RPBE are such single points on r²SCAN+rVV10's structures, and not those methods' own minima or saddles. RPBE has no dispersion term, so can put a state that dispersion binds, as it does a large adsorbed molecule, far too high. Short launches in RPBE start each run, seed its spins, and print the charges of r²SCAN+rVV10's orbitals, which they then hold still. Their energies and forces, of which VASP can warn, aren't used.", "search": "Paths were searched with the potential PET-MAD (PET-MAD-S 1.6, learned from r²SCAN without spin), with D3(BJ) added. From 8 choices of reacting atoms it relaxed 201 poses with the bonds half made, tried to climb from 35 of them to saddles, and drove the bonds from 20 other starts, and found 17 paths, repeats included. The choices were of these sorts: at the grafted Zr, with the molecule's hydrogen going straight to the NMe₂; at the grafted Zr, with the molecule's proton passed on by an OH bonded to two Zr; at the grafted Zr, with the molecule's proton passed on by an OH bonded to three Zr. A second learned potential made 150 further searches for saddles and relaxed 200 poses of the adsorbed gas. The path that is given began as the second potential's proposal. 7 of the lowest paths were then tried in DFT. The record gives one that runs downhill from the gas if there is one, and otherwise the lowest, preferring those without side reactions. Each saddle has a negative curvature in DFT, and was followed down on both sides. A lower path, or another reaction altogether, may exist. Any barrier between the gas and the path's start wasn't searched for in DFT.", "zero_point_terms": "They are harmonic, from the vibrations of 14 atoms at and around the reacting bonds, with all the others held. Each is for r²SCAN+rVV10's own states, and needn't suit a method whose value is between others. DFT's are from central differences of 0.03 Å, which soften the turning of an X–H, so that a free H₂'s or HF's reads up to about 200i cm⁻¹. "}, "known_errors": ["This sort of step missed our check against measurements. Against 4 measured apparent activation energies, of silanes with silica's OH and of water with Al–CH₃, with zero-point terms added, r²SCAN+rVV10 was off by 0.27 eV on average (31% of their mean size), and too low in 2. On the same structures the error was 0.26 eV (30%) in HSE06-D3(BJ), 0.28 eV (33%) in rev-vdW-DF2, 0.48 eV (56%) in RPBE. Of 5 differences over 0.3 eV between those cases, r²SCAN+rVV10 had the right sign in 3, and was off by 0.45 eV (55%) on average. One reference was measured in supercritical CO₂, and one is our slope through two measured rates. No barrier of a metal precursor, or on a nitride, was checked. As a rough test of energies, one molecule's ligand exchanges in r²SCAN+rVV10 released this share of a whole cycle's measured heat, which includes the film's condensation: 72% for Al₂O₃. These checks, and any counts of repeated searches, are from calculations in our DFT code, another code. On our DFT code's structures for 81 cases, VASP's barriers and energies differed from that code's by a mean 0.016 eV in r²SCAN+rVV10 (1.4% of their mean size), by 0.009 eV or less in HSE06-D3(BJ) and RPBE (under 1%), and by 0.031 eV in rev-vdW-DF2 (3%). In the 38 quickest of 64 cases that were repeated whole, r²SCAN+rVV10's values differed by a median 0.013 eV (1%). But three of those searches ended with another path or site, and had values up to fourfold, or 1.5 eV, apart.", "In 97 random steps of this kind, searched with one potential, a second search with twice the tries found a path more than 0.1 eV lower, or one with no barrier, in 16, where barriers averaged 0.9 eV. Three slower ones hadn't ended, and neither search can find a mechanism that wasn't among its routes.", "In our DFT code, a finer k-mesh moved barriers and reaction energies by under 0.01 eV on average (under 1%), and by 0.17 eV at most.", "Energies are electronic ones, extrapolated to no smearing, with no zero-point, thermal or entropy terms and no spin–orbit coupling. They hold for this slab and coverage, and the slab's size wasn't varied for this case."], "doubts": ["Some of these results are doubtful; see the notes after them."], "reacting_bonds": {"site_and_mechanism": "at the grafted Zr, with the molecule's hydrogen going straight to the NMe₂", "bonds_to_form": ["H150–N141", "Zr120–O149"], "bonds_to_break": ["O149–H150"], "bonds_free_to_break_or_stay": ["Zr97–N141", "Zr120–N141"]}, "outcome": "One saddle was found on the path. The path's largest rise is from the path's end to the products apart.", "values": [{"quantity": "barrier", "definition": "The energy of the saddle less that of the adsorbed complex. The path itself starts 0.79 eV above the latter, and no barrier between those two was calculated.", "eV": {"r²SCAN+rVV10": 0.8, "HSE06-D3(BJ)": 0.82, "rev-vdW-DF2": 0.82, "RPBE": 0.88}, "agreement": "The slab's 3 methods with dispersion span 0.02 eV, or 2% of r²SCAN+rVV10's value.", "zero_point_term_to_add_eV": {"r²SCAN+rVV10": -0.01}}, {"quantity": "saddle's energy from the gas", "definition": "The energy of the saddle less that of the reactants apart. It's negative where the saddle lies below the gas's level.", "eV": {"r²SCAN+rVV10": -0.14, "HSE06-D3(BJ)": -0.02, "rev-vdW-DF2": 0.0, "RPBE": 0.69}, "agreement": "The slab's 3 methods with dispersion span 0.14 eV, or 100% of r²SCAN+rVV10's value. RPBE, without dispersion, has the opposite sign to r²SCAN+rVV10.", "zero_point_term_to_add_eV": {"r²SCAN+rVV10": 0.1}}, {"quantity": "reverse barrier", "definition": "The energy of the saddle less that of the path's end.", "eV": {"r²SCAN+rVV10": 1.19, "HSE06-D3(BJ)": 1.2, "rev-vdW-DF2": 1.16, "RPBE": 1.31}, "agreement": "The slab's 3 methods with dispersion span 0.04 eV, or 3% of r²SCAN+rVV10's value.", "zero_point_term_to_add_eV": {"r²SCAN+rVV10": -0.06}}, {"quantity": "largest rise", "definition": "Each method's own largest rise from one state to a later one, between the reactants and the products, among the states that it calculated. In r²SCAN+rVV10 it's from the path's end to the products apart.", "eV": {"r²SCAN+rVV10": 0.86, "HSE06-D3(BJ)": 0.84, "rev-vdW-DF2": 0.82, "RPBE": 0.88}, "agreement": "The slab's 3 methods with dispersion span 0.04 eV, or 5% of r²SCAN+rVV10's value.", "zero_point_term_to_add_eV": {"r²SCAN+rVV10": -0.12}}, {"quantity": "adsorption energy", "definition": "The energy of the adsorbed complex less that of the reactants apart. It's negative where the gas binds, before it reacts. Only places near the reacting sites were searched.", "eV": {"r²SCAN+rVV10": -0.95, "HSE06-D3(BJ)": -0.84, "rev-vdW-DF2": -0.82, "RPBE": -0.19}, "agreement": "The slab's 3 methods with dispersion agree on the sign, and span 0.13 eV, or 14% of r²SCAN+rVV10's value. RPBE, without dispersion, has the same sign as r²SCAN+rVV10.", "zero_point_term_to_add_eV": {"r²SCAN+rVV10": 0.11}}, {"quantity": "reaction energy", "definition": "The energy of the products apart less that of the reactants apart. It's negative where the step releases energy. The surface after was relaxed from this path's end, and may not be in its lowest form.", "eV": {"r²SCAN+rVV10": -0.46, "HSE06-D3(BJ)": -0.38, "rev-vdW-DF2": -0.47, "RPBE": -1.44}, "agreement": "The slab's 3 methods with dispersion agree on the sign, and span 0.09 eV, or 20% of r²SCAN+rVV10's value. RPBE, without dispersion, has the same sign as r²SCAN+rVV10.", "zero_point_term_to_add_eV": {"r²SCAN+rVV10": 0.05}}, {"quantity": "reaction energy to the lowest product found", "definition": "The same equation's energy, to the lowest product of a separate search over sites and conformers, which a learned potential proposed and DFT relaxed. No path to that product was calculated. This case's series take this value. Its route or site, before it relaxed: at the grafted Zr, with the molecule's hydrogen going straight to the NMe₂. In it Zr99 is bonded to O107, O89, O88, O103, O115, O149 and O83; O149 is bonded to H151, Zr120 and Zr99.", "eV": {"r²SCAN+rVV10": -1.26, "HSE06-D3(BJ)": -1.2, "rev-vdW-DF2": -1.22, "RPBE": -2.01}, "agreement": "The slab's 3 methods with dispersion agree on the sign, and span 0.06 eV, or 5% of r²SCAN+rVV10's value. RPBE, without dispersion, has the same sign as r²SCAN+rVV10."}, {"quantity": "reaction energy before anything leaves", "definition": "The energy of the path's end less that of the reactants apart.", "eV": {"r²SCAN+rVV10": -1.33, "HSE06-D3(BJ)": -1.22, "rev-vdW-DF2": -1.16, "RPBE": -0.62}, "agreement": "The slab's 3 methods with dispersion agree on the sign, and span 0.17 eV, or 13% of r²SCAN+rVV10's value. RPBE, without dispersion, has the same sign as r²SCAN+rVV10.", "zero_point_term_to_add_eV": {"r²SCAN+rVV10": 0.17}}, {"quantity": "desorption energy of what leaves", "definition": "The energy of the products apart less that of the path's end. It includes the surface's relaxation afterwards, and no barrier to it was searched for.", "eV": {"r²SCAN+rVV10": 0.86, "HSE06-D3(BJ)": 0.84, "rev-vdW-DF2": 0.69, "RPBE": -0.82}, "agreement": "The slab's 3 methods with dispersion agree on the sign, and span 0.17 eV, or 20% of r²SCAN+rVV10's value. RPBE, without dispersion, has the opposite sign to r²SCAN+rVV10.", "zero_point_term_to_add_eV": {"r²SCAN+rVV10": -0.12}}], "rate_constants": {"about": "log₁₀ of rates in s⁻¹ over one saddle at one site, by harmonic transition-state theory. Each takes its method's energies, and r²SCAN+rVV10's quantum vibrations of the atoms that the zero-point terms cover, with those under 50 cm⁻¹ raised to that. The spread is that of the methods with dispersion. It isn't the whole error, since tunnelling, other paths, anharmonic motion and the other atoms' entropy are left out. None is given where a barrier is too low for the theory, or from a molecule that the method binds by under 3kT. They haven't been checked against measurements, and aren't rates of growth or etching.", "tables": [{"of": "From the gas over the saddle. It's for a free site and an ideal gas at 1 Torr, and holds while adsorbed molecules mostly desorb again. None is given where they would mostly fill the site.", "rates": [{"celsius": 100, "log10_per_second": {"r²SCAN+rVV10": null, "HSE06-D3(BJ)": 0.9, "rev-vdW-DF2": 0.6, "RPBE": -8.6}}, {"celsius": 200, "log10_per_second": {"r²SCAN+rVV10": 2.4, "HSE06-D3(BJ)": 1.1, "rev-vdW-DF2": 0.9, "RPBE": -6.4}, "spread_in_decades": 1.5}, {"celsius": 300, "log10_per_second": {"r²SCAN+rVV10": 2.3, "HSE06-D3(BJ)": 1.3, "rev-vdW-DF2": 1.1, "RPBE": -5.0}, "spread_in_decades": 1.2}, {"celsius": 400, "log10_per_second": {"r²SCAN+rVV10": 2.3, "HSE06-D3(BJ)": 1.4, "rev-vdW-DF2": 1.2, "RPBE": -3.9}, "spread_in_decades": 1.1}]}, {"of": "From the adsorbed complex over the saddle. The molecule can desorb instead, so this doesn't rank gases by how readily they react.", "rates": [{"celsius": 100, "log10_per_second": {"r²SCAN+rVV10": 1.7, "HSE06-D3(BJ)": 1.6, "rev-vdW-DF2": 1.5, "RPBE": null}, "spread_in_decades": 0.2}, {"celsius": 200, "log10_per_second": {"r²SCAN+rVV10": 4.0, "HSE06-D3(BJ)": 3.9, "rev-vdW-DF2": 3.9, "RPBE": null}, "spread_in_decades": 0.1}, {"celsius": 300, "log10_per_second": {"r²SCAN+rVV10": 5.5, "HSE06-D3(BJ)": 5.4, "rev-vdW-DF2": 5.4, "RPBE": null}, "spread_in_decades": 0.1}, {"celsius": 400, "log10_per_second": {"r²SCAN+rVV10": 6.6, "HSE06-D3(BJ)": 6.5, "rev-vdW-DF2": 6.5, "RPBE": null}, "spread_in_decades": 0.1}]}, {"of": "Backwards from the path's end over the saddle. The molecule can desorb instead, so this doesn't rank gases by how readily they react.", "rates": [{"celsius": 100, "log10_per_second": {"r²SCAN+rVV10": -2.7, "HSE06-D3(BJ)": -3.0, "rev-vdW-DF2": -2.4, "RPBE": null}, "spread_in_decades": 0.6}, {"celsius": 200, "log10_per_second": {"r²SCAN+rVV10": 0.5, "HSE06-D3(BJ)": 0.3, "rev-vdW-DF2": 0.8, "RPBE": null}, "spread_in_decades": 0.5}, {"celsius": 300, "log10_per_second": {"r²SCAN+rVV10": 2.7, "HSE06-D3(BJ)": 2.5, "rev-vdW-DF2": 2.8, "RPBE": null}, "spread_in_decades": 0.3}, {"celsius": 400, "log10_per_second": {"r²SCAN+rVV10": 4.2, "HSE06-D3(BJ)": 4.0, "rev-vdW-DF2": 4.3, "RPBE": null}, "spread_in_decades": 0.3}]}]}, "notes": ["HSE06-D3(BJ)'s exact exchange is on VASP's coarser grid (PRECFOCK = Fast). "], "states": {"about": "All of these are r²SCAN+rVV10's, unless a key names another method. An atom's number is its place in the cell, and a bonded neighbour is any atom within about 1.3 times the sum of the covalent radii, which at a saddle can be a mere contact. Energies count from the surface before the step, with any arriving gas far away. An imaginary wavenumber is from DFT's curvature along a direction that the optimiser's model gave, so its size is roughly a lower limit. Stiff vibrations are the harmonic ones above 1300 cm⁻¹, of the atoms around the reacting bonds alone. A slab's gap and edges are those of the whole thin slab at its k-points, surface states and underside included, so they aren't the material's own. Where a molecule has no bound empty level, its LUMO is a state of its box. The dipole is the whole cell's, and is positive where its positive end is on top. Bader's charges are from VASP's smooth valence density, in basins that critic2 found, and in tests lay up to 0.23 e from those of our DFT code (about 6% of Si's, and 10% of H's). Bader's charges are left out where their basins were doubtful, and on a slab with covalent bonds between like atoms, where their signs can mislead. Hirshfeld's are on another scale, and are usually several times smaller. ", "in_order": [{"state": "the surface before the step", "is": "a minimum", "lengths_Å": {"Zr97–N141": 2.45, "Zr120–N141": 2.41}, "bonded_neighbours_Å": {"Zr97": "O92 2.03, O105 2.08, O102 2.12, O86 2.13, O113 2.25, O81 2.29, N141 2.45", "Zr120": "O105 2.12, O103 2.13, O113 2.21, N132 2.29, N141 2.41, C122 2.56, C123 2.57, C124 2.59, C121 2.59, C125 2.61", "N141": "C140 1.46, C142 1.46, Zr120 2.41, Zr97 2.45"}, "hirshfeld_charges_e": {"N141": -0.25}, "gap_eV": {"r²SCAN+rVV10": 3.07, "HSE06-D3(BJ)": 4.03}, "band_edges_from_the_vacuum_eV": {"r²SCAN+rVV10": {"highest_filled": -5.28, "lowest_empty": -2.21}, "HSE06-D3(BJ)": {"highest_filled": -5.85, "lowest_empty": -1.82}}, "dipole_e_Å": 0.29}, {"state": "the arriving gas", "is": "a molecule of H₂O", "lengths_Å": {"O149–H150": 0.96}, "stiff_vibrations_per_cm": [1629, 3778, 3882], "bonded_neighbours_Å": {"O149": "H150 0.96, H151 0.96", "H150": "O149 0.96"}, "bader_charges_e": {"O149": -1.25, "H150": 0.62}, "hirshfeld_charges_e": {"O149": -0.31, "H150": 0.15}, "homo_lumo_gap_eV": {"r²SCAN+rVV10": 7.19, "HSE06-D3(BJ)": 7.95}}, {"state": "the adsorbed complex", "is": "a minimum off the path, the lowest that was found with the gas whole, which may lie at another site", "energy_eV": -0.95, "lengths_Å": {"O149–H150": 0.99, "O149–Zr98": 2.5, "H150–O106": 1.92}, "bonded_neighbours_Å": {"Zr98": "O108 1.98, O91 2.07, O85 2.12, O112 2.20, O101 2.21, O82 2.22, O149 2.50", "O106": "Zr100 2.00, Zr96 2.09", "O149": "H151 0.96, H150 0.99, Zr98 2.50", "H150": "O149 0.99"}, "hirshfeld_charges_e": {"O106": -0.47, "O149": -0.21, "H150": 0.13}, "gap_eV": {"r²SCAN+rVV10": 3.08, "HSE06-D3(BJ)": 4.04}, "dipole_e_Å": 0.41, "other_bonds_since_the_reactants": "Zr98–O149 formed"}, {"state": "the path's start", "is": "a minimum", "energy_eV": -0.16, "lengths_Å": {"H150–N141": 2.41, "Zr120–O149": 2.36, "O149–H150": 0.97, "Zr97–N141": 2.36, "Zr120–N141": 2.67}}, {"state": "the saddle", "is": "a saddle", "energy_eV": -0.14, "lengths_Å": {"H150–N141": 2.03, "Zr120–O149": 2.35, "O149–H150": 0.98, "Zr97–N141": 2.37, "Zr120–N141": 2.8}, "angles_deg": {"O149–H150–N141": 136, "Zr97–N141–H150": 123, "Zr120–N141–H150": 61, "H150–O149–Zr120": 89, "N141–Zr120–O149": 66}, "bonded_neighbours_Å": {"Zr97": "O92 2.04, O105 2.11, O102 2.11, O86 2.15, O113 2.23, O81 2.30, N141 2.37", "Zr120": "O105 2.12, O103 2.16, O113 2.21, O149 2.35, N132 2.32, N141 2.80, C122 2.57, C123 2.57, C124 2.62, C121 2.63, C125 2.65", "N141": "C142 1.46, C140 1.47, Zr97 2.37, Zr120 2.80", "O149": "H151 0.97, H150 0.98, Zr120 2.35", "H150": "O149 0.98"}, "hirshfeld_charges_e": {"N141": -0.25, "O149": -0.21, "H150": 0.12}, "gap_eV": {"r²SCAN+rVV10": 2.89, "HSE06-D3(BJ)": 3.85}, "dipole_e_Å": 0.28}, {"state": "the path's end", "is": "a minimum", "energy_eV": -1.33, "lengths_Å": {"H150–N141": 1.03, "Zr120–O149": 2.04, "O149–H150": 1.73, "Zr97–N141": 2.56, "Zr120–N141": 3.61}, "bonded_neighbours_Å": {"Zr97": "O92 2.04, O105 2.04, O86 2.13, O102 2.13, O113 2.22, O81 2.27, N141 2.56", "Zr120": "O149 2.04, O103 2.13, O113 2.24, O105 2.41, N132 2.22, C122 2.57, C123 2.59, C121 2.60, C124 2.60, C125 2.61", "N141": "H150 1.03, C142 1.47, C140 1.47, Zr97 2.56", "O149": "H151 0.96, Zr120 2.04", "H150": "N141 1.03"}, "hirshfeld_charges_e": {"N141": -0.14, "O149": -0.35, "H150": 0.05}, "gap_eV": {"r²SCAN+rVV10": 3.2, "HSE06-D3(BJ)": 4.19}, "dipole_e_Å": 0.2}, {"state": "the surface after the step", "is": "a minimum", "lengths_Å": {"Zr120–O149": 2.0}, "stiff_vibrations_per_cm": [3799], "bonded_neighbours_Å": {"Zr97": "O105 2.00, O92 2.04, O86 2.05, O102 2.14, O81 2.20, O113 2.21", "Zr120": "O149 2.00, O103 2.17, O113 2.25, O105 2.43, N132 2.26, C122 2.55, C123 2.57, C121 2.58, C124 2.58, C125 2.59", "O149": "H151 0.96, Zr120 2.00"}, "hirshfeld_charges_e": {"O149": -0.4}, "gap_eV": {"r²SCAN+rVV10": 3.1, "HSE06-D3(BJ)": 4.08}, "band_edges_from_the_vacuum_eV": {"r²SCAN+rVV10": {"highest_filled": -5.83, "lowest_empty": -2.74}, "HSE06-D3(BJ)": {"highest_filled": -6.46, "lowest_empty": -2.39}}, "dipole_e_Å": -0.03}, {"state": "the leaving gas", "is": "a molecule of C₂H₇N", "lengths_Å": {"H150–N141": 1.01}, "bonded_neighbours_Å": {"N141": "H150 1.01, C140 1.45, C142 1.45", "H150": "N141 1.01"}, "bader_charges_e": {"N141": -1.14, "H150": 0.39}, "hirshfeld_charges_e": {"N141": -0.17, "H150": 0.1}, "homo_lumo_gap_eV": {"r²SCAN+rVV10": 5.13, "HSE06-D3(BJ)": 5.61}}]}, "structures": {"about": "Positions in Å of the reacting groups and the atoms that hold them, with the vacuum along +z. The slab is periodic in its plane, so two bonded atoms may be printed a cell apart. The minima and saddles are r²SCAN+rVV10's."}, "notes_on_the_results": {"doubts": ["The path's start lies 0.79 eV above the adsorbed complex. No path up to it was converged, so a higher saddle may lie there. Or a much easier way may start from that complex.", "In the adsorbed complex, from which the barrier counts, the gas is bonded to Zr98 and not to the reacting site. It binds there by 0.95 eV in r²SCAN+rVV10, so much of that value may be its release, and not the reaction's own barrier.", "This path's product lies 0.8 eV above the lowest that was found in r²SCAN+rVV10, so the rise to it is this path's alone, and the step's may be far lower."]}, "run_times": ["search for the lowest product with the learned potential PET-MAD and D3(BJ), 2 runs (151 to 158 atoms): 675 to 1,166 s each on 16 vCPUs (AMD EPYC).", "first guesses at the step's saddles with the learned potential PET-MAD and D3(BJ), 2 runs (151 to 158 atoms): 523 to 906 s each on 16 vCPUs (AMD EPYC, Intel Xeon).", "relaxations with a learned potential, and not DFT, 3 runs (141 to 151 atoms): 35 to 65 s each on one shared H100.", "checks of the proposed structures with the learned potential PET-MAD and D3(BJ), 3 runs (151 to 158 atoms): 102 to 376 s each on 8 vCPUs (AMD EPYC, Intel Xeon).", "r²SCAN+rVV10 relaxation in VASP, with the learned potential PET-MAD choosing the steps, 15 runs (120 to 151 atoms): 362 to 995 s each on 32 vCPUs (AMD EPYC, Intel Xeon).", "r²SCAN+rVV10 single point in VASP, after a rough start in RPBE, 18 runs (120 to 151 atoms): 267 to 951 s each on 32 vCPUs (AMD EPYC, Intel Xeon).", "r²SCAN+rVV10 relaxation of a molecule in VASP, with the learned potential PET-MAD choosing the steps, 4 runs (3 to 38 atoms): 92 to 7,371 s each on 8 vCPUs (AMD EPYC, Intel Xeon).", "r²SCAN+rVV10 single point of a molecule in VASP, after a rough start in RPBE, 4 runs (3 to 38 atoms): 86 to 774 s each on 8 vCPUs (AMD EPYC, Intel Xeon).", "search for the step's paths with the learned potential PET-MAD and D3(BJ) (151 atoms): 7,756 s on 16 vCPUs (Intel Xeon).", "searches for saddles and their ends with a learned potential, and not DFT, 3 runs (151 atoms): 14 to 502 s each on one shared H100.", "turning groups about their bonds, with no energies: 5 s on 4 vCPUs (Intel Xeon).", "r²SCAN+rVV10 search for saddles and their ends in VASP, with the learned potential PET-MAD choosing the steps (151 atoms): 8,114 s on 32 vCPUs (Intel Xeon).", "rev-vdW-DF2 single point in VASP, after a rough start in RPBE, 6 runs (141 to 151 atoms): 316 to 432 s each on 16 vCPUs (AMD EPYC).", "RPBE single point in VASP, after a rough start in RPBE, 6 runs (141 to 151 atoms): 208 to 369 s each on 16 vCPUs (AMD EPYC).", "HSE06-D3(BJ) single point in VASP, after a rough start in RPBE, 6 runs (141 to 151 atoms): 1,082 to 1,199 s each on 32 vCPUs (AMD EPYC, Intel Xeon).", "rev-vdW-DF2 single point of a molecule in VASP, after a rough start in RPBE, 2 runs (3 to 10 atoms): 31 to 104 s each on 8 vCPUs (AMD EPYC, Intel Xeon).", "RPBE single point of a molecule in VASP, after a rough start in RPBE, 2 runs (3 to 10 atoms): 17 to 31 s each on 8 vCPUs (AMD EPYC).", "HSE06-D3(BJ) single point of a molecule in VASP, after a rough start in RPBE, 2 runs (3 to 10 atoms): 25 to 105 s each on 8 vCPUs (AMD EPYC, Intel Xeon).", "r²SCAN+rVV10 force constants by finite differences in VASP, 5 runs (141 to 151 atoms): 3,626 to 8,657 s each on 32 vCPUs (AMD EPYC, Intel Xeon).", "r²SCAN+rVV10 force constants by finite differences in VASP, 2 runs (3 to 10 atoms): 363 to 1,952 s each on 8 vCPUs (AMD EPYC, Intel Xeon)."]}